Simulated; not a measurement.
{"formula": "CoAs3", "space_group": "Im-3", "property": "the electronic and static permittivities, Born charges and optical vibrations at Γ", "method": {"name": "the dielectric response, starting from the crystal as relaxed in HSE06+D3", "program": "our DFT code", "as_run": ["Our DFT code calculated the response to a field and the vibrations at Γ by perturbation theory in HSE06+D3, for the relaxed crystal. The force constants come from a coarser k-mesh than usual, and are corrected by the change that r²SCAN shows between the two."], "in_general": "Perturbation theory gives the electronic permittivity and, except in most magnets, the Born charges. Where it can't take the ground state's functional, another stands in. Harmonic vibrations give the ions' part. Against measurements, r²SCAN's electronic permittivity was typically 5% off (HSE06's 2%), at worst 31% high or 66% low, and the top frequency 3%. Across 120 crystals, r²SCAN's static permittivity was typically 4% off below 20, and 21% above. Our DFT code gives the electrons' response and force constants. A repeat uses VASP. Our own scripts take slopes where runs give only forces or Berry phases, impose symmetry and sum rules, find the modes, and apply Gonze and Lee's formulas."}, "notes": ["Our DFT code calculated the response to a field and the vibrations at Γ by perturbation theory in HSE06+D3, for the relaxed crystal. The force constants come from a coarser k-mesh than usual, and are corrected by the change that r²SCAN shows between the two."], "caution": "Some of these results are doubtful; see the notes after them.", "values": {"electronic_permittivity": null, "static_permittivity": null, "refractive_index": null, "birefringence": null, "lowest_optical_vibration_at_Γ_in_cm⁻¹": null, "highest_vibration_at_Γ_without_the_longitudinal_shift_in_cm⁻¹": null, "highest_vibration_at_Γ_with_the_longitudinal_shift_in_cm⁻¹": null}, "structure": {"cell": {"a": 8.057}, "sites": [["Co", "8c", 0.25, 0.25, 0.25], ["As", "24g", 0, 0.1505, 0.3425]], "relaxed_in": "HSE06+D3", "starting_structure": "a measured one from the Crystallography Open Database"}, "notes_on_the_results": {"notes": ["This tool's values are printed only as calculated, and are too unsure to count as results. The response to a field didn't converge with the k-points of our usual mesh, and no finer one was run.", "Electronic permittivity ε∞, with the ions held: 16.28. Well below the gap and above the vibrations, the mean gives a refractive index of 4.035.", "Born charges in e, as means over directions: Co −4.42, As +1.47 (principal values +0.94, +1.34 and +2.14).", "Static permittivity, with the ions free and the cell held: 20.1. Of the 3.77 that the ions add to the mean, 1.32 comes from the vibration at 326 cm⁻¹ (kinetic energy 78% Co and 22% As), 1.20 from that at 176 cm⁻¹ (84% As and 16% Co) and 1.01 from that at 363 cm⁻¹ (73% Co and 27% As). The polar vibrations' mean frequency, weighted by what each adds and taken over inverse squares, is 245 cm⁻¹.", "Optical vibrations at Γ, without the longitudinal shift, run from 130 to 363 cm⁻¹, and number 45. The lowest one's kinetic energy is 97% As, and the highest one's 73% Co and 27% As. With the field that a long polar wave brings, the highest frequency in any direction is 378 cm⁻¹."], "on_the_method": {"caveats": ["This tool's values are printed only as calculated, and are too unsure to count as results."]}}, "run_times": {"this_calculation": ["Our DFT code, HSE06+D3 DFPT Γ-point phonons with their ground state (16 atoms, 3×3×3 k-mesh): 8.0 min on 16 vCPUs (AMD EPYC).", "Our DFT code, r²SCAN DFPT Γ-point phonons with their ground state, 2 runs (16 atoms): 2.9 min (3×3×3 k-mesh) and 11 min (6×6×6 k-mesh) on 16 vCPUs.", "Our DFT code, HSE06 single point (16 atoms, 32 k-points): 35 s on 16 vCPUs (AMD EPYC).", "Our DFT code, HSE06 DFPT permittivity and Born charges with their ground state (16 atoms, 32 k-points): 3.6 min on 32 vCPUs (Intel Xeon).", "Together these used 7.9 vCPU-hours."]}}